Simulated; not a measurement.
{"formula": "K3DyV2O8", "space_group": "P-3m1", "property": "lattice thermal conductivity", "of": {"temperature_K": 300}, "method": {"name": "harmonic phonons by finite displacements in r²SCAN", "program": "Our DFT code for the forces and phonopy 4.13 for the interpolation, with our own scripts for the force constants and sums", "known_error": "In our tests of r²SCAN, 11 of 136 crystals with a measured structure had an imaginary mode, and in 7 crystals whose lowest mode was at 20i to 73i cm⁻¹, VASP's lay within 9 cm⁻¹ of it."}, "notes": ["Our tests of these vibrations against measurement had no crystal with a partly filled 4f shell in the core.", "The remaining notes are on the crystal's structure and ground state.", "Dy is calculated as trivalent, with its 4f electrons held in the core, so their moment and levels are left out. Its PAW file is pslibrary's, regenerated with an added f projector that was set by agreement with VASP.", "The gap in r²SCAN is usually too narrow, but the 4f levels that are left out, above all Pr's and Tb's, can really lie inside a wide gap, and make the real one narrower still."], "caution": "Some of these results are doubtful; see the notes after them.", "values": {"conductivity_W_per_m_K": null}, "structure": {"cell": {"a": 5.918, "c": 7.52}, "sites": [["K", "1a", 0, 0, 0], ["K", "2d", "1/3", "2/3", 0.3182], ["Dy", "1b", 0, 0, 0.5], ["V", "2d", "1/3", "2/3", 0.7609], ["O", "2d", "1/3", "2/3", 0.9796], ["O", "6i", 0.1751, 0.8249, 0.679]], "relaxed_in": "r²SCAN", "starting_structure": "a calculated one from the Open Quantum Materials Database"}, "ground_state": {"method": "r²SCAN", "program": "our DFT code", "energy_above_hull_meV_per_atom": 6, "magnetic_order_without_4f_moments": "none"}, "notes_on_the_results": {"notes": ["No conductivity was calculated, since the Boltzmann equation needs every phonon to be real.", "There are imaginary modes at 3 of the 4 wavevectors that were calculated. The lowest calculated mode is 52i cm⁻¹ at A. It has 65% of its kinetic energy on O and 30% on K. So the crystal would distort at 0 K, unless zero-point motion prevents it. Heat can make such a structure stable, which harmonic phonons can't show.", "The remaining notes are on the crystal's structure and ground state.", "The crystal lies 6 meV per atom above another structure of this formula, one built by analogy with a form of K₃NdV₂O₈, in space group P2_1/m."]}, "run_times": {"this_property": ["Our DFT code, r²SCAN single point, 15 runs (14 atoms, 4×4×4 k-mesh): 11 to 27 s each on 4 vCPUs (AMD EPYC), summing to 5.5 min.", "Our DFT code, r²SCAN single point, 34 runs (28 atoms, 32 k-points): 10 to 42 s each on 16 vCPUs (AMD EPYC), summing to 10 min.", "Our DFT code, r²SCAN DFPT permittivity and Born charges with their ground state (14 atoms, 48 k-points): 52 s on 16 vCPUs (AMD EPYC).", "phonopy, phonon spectrum and thermal properties from given force constants (14 atoms): 7 s on 4 vCPUs (Intel Xeon).", "phonopy, phonon density of states from given force constants (14 atoms): 3 s on 4 vCPUs (Intel Xeon).", "Together these used 3.4 vCPU-hours."]}}